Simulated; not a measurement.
{"title": "H₂O breaking the last Si–O back bond of (*O)Si(OH)₃, with a neighbouring group of the surface as the proton's relay, on amorphous SiO₂ with 1.4 free OH per nm² (after 2 H₂O), at site 2", "sort": "cleavage of the last back bond", "process": "chemical etching, by neutral molecules or atoms in a vacuum, with no ions, light or solvent", "equation": "(*O)Si(OH)₃ + H₂O(g) → *OH + Si(OH)₄(g)", "notation": "A star marks an atom that is bound to the rest of the solid, a dot a dangling bond, and (g) one molecule or atom in the gas.", "surface": "amorphous SiO₂ with 1.4 free OH per nm². The surface had already been through (*O)₃Si(OH) + H₂O(g) → (*O)₂Si(OH)₂ + *OH. Then came (*O)₂Si(OH)₂ + H₂O(g) → (*O)Si(OH)₃ + *OH. Each earlier step gave the lowest such product that a search found, whatever its barrier. The values are those of this slab's site 2 alone, and a glass's other sites can differ widely, even with the same formula.", "molecules": ["H₂O, water"], "series": [{"series": "A molecule breaks one of a surface atom's bonds (the etchant: H₂O; the surface: amorphous SiO₂ with 1.4 free OH per nm²; the site: 2; the bond: to *O (a back bond); the atom's end groups: (OH)₃; the atom's bonds to the solid: 1; the earlier steps: 2 × H₂O)", "what_changes": "the proton's relay", "here": "a group of the surface"}, {"series": "A molecule breaks one of a surface atom's bonds (the etchant: H₂O; the proton's relay: a group of the surface; the atom's end groups: (OH)₃; the atom's bonds to the solid: 1; the earlier steps: 2 × H₂O; the kind of bond: one to the solid)", "what_changes": "the surface and its site", "here": "amorphous SiO₂ with 1.4 free OH per nm²; site 2; (*O)Si(OH)₃; bond to *O (a back bond)"}, {"series": "A molecule breaks one of a surface atom's bonds (the etchant: H₂O; the proton's relay: a group of the surface; the surface: amorphous SiO₂ with 1.4 free OH per nm²; the site: 2; the atom's end groups at first: (OH); the kind of bond: one to the solid; the earlier steps' gas: H₂O)", "what_changes": "the number of earlier steps on that atom", "here": "2, (*O)Si(OH)₃, bond to *O (a back bond)"}], "method": {"slab": "The slab was cut from a glass that the learned potential PET-MAD-S 1.6 quenched from the melt, and that r²SCAN+rVV10 relaxed to zero stress. Its lower part is held, and the cut bonds there are capped with H or OH. That potential chose which silanols to condense, and annealed the top, and r²SCAN+rVV10 then chose among several forms. For this record DFT relaxed all but the 34 held atoms of the slab's 101 (Si₂₉H₁₂O₆₀), in a periodic cell of 12.05 by 12.04 Å at 91° (1.45 nm²) that is 25 Å high. The cell's sides and the held atoms' places were set beforehand, with our DFT code, another plane-wave PAW code.", "dft": "Plane-wave PAW DFT in VASP 6.6.1, with a cutoff of 500 eV, the Γ point alone, Gaussian smearing of 0.01 eV and a dipole correction. Each gas is one molecule in a box, at the same cutoff. The PAW datasets are VASP's H_GW, O_GW_new and Si, whose projectors are applied in real space on slabs. Structures were converged on r²SCAN+rVV10's own forces, to 0.03 eV/Å unless a doubt says otherwise, by our optimiser, in which a learned potential only chooses the next point. Each energy is then a single point from a fresh start, with its total moment held at a whole number. Where a closed shell on a slab had orbitals that polarise easily, or a narrow gap, a start with opposed moments was tried too, and a triplet if that won, if the gap was narrow or, in r²SCAN+rVV10, if one atom had filled and empty levels close together. A molecule with a small gap was tried at other total moments. Other methods began from r²SCAN+rVV10's moments, and on a slab kept an open shell's total. The lowest state is given, and that search can miss a lower one. The values in HSE06-D3(BJ), rev-vdW-DF2 and RPBE are such single points on r²SCAN+rVV10's structures, and not those methods' own minima or saddles. RPBE has no dispersion term, so can put a state that dispersion binds, as it does a large adsorbed molecule, far too high. Short launches in RPBE start each run, seed its spins, and print the charges of r²SCAN+rVV10's orbitals, which they then hold still. Their energies and forces, of which VASP can warn, aren't used. HSE06's exact exchange is on VASP's coarser grid (PRECFOCK = Fast), which by an estimate puts about 1% of such cases off by 0.02 to 0.05 eV, or over 10% of a small value.", "search": "Paths were searched with the potential PET-MAD (PET-MAD-S 1.6, learned from r²SCAN without spin), with D3(BJ) added. From 1 choice of reacting atoms it relaxed 153 poses with the bonds half made, tried to climb from 6 of them to saddles, and drove the bonds from 16 other starts, and found 3 paths, repeats included. 4 of the lowest paths were then tried in DFT. The record gives one that runs downhill from the gas if there is one, and otherwise the lowest, preferring those without side reactions. Each saddle has a negative curvature in DFT, and was followed down on both sides. A lower path, or another reaction altogether, may exist. Any barrier between the gas and the path's start wasn't searched for in DFT. Beside those counts, a second search from 23 new starts, with another learned potential, offered DFT two further paths. The lowest product was also sought by a second search, from new starts. Paths were only sought at the bonds that have a relay nearby, but products at any of the site's like bonds. DFT also relaxed an adsorbed form that an earlier search had met on this surface, for this step or another. That gave the adsorbed complex.", "zero_point_terms": "They are harmonic, from the vibrations of 14 atoms at and around the reacting bonds, with all the others held. DFT's are from central differences of 0.03 Å, which soften the turning of an X–H, so that a free H₂'s or HF's reads up to about 200i cm⁻¹. "}, "known_errors": ["Where 17 saddles from the same search were set against experiments, mostly for small molecules on silicon and metals, r²SCAN+rVV10's energy from the gas was off by 0.38 eV on average (70% of their mean size), and too low in 16. Against seven measured activation energies of eliminations from silanes, halodisilanes and germanes in the gas, r²SCAN+rVV10 with zero-point terms was off by 0.18 eV on average (8%), and missed our mark on the changes between like reactions (0.28 eV off, or about 100% of their mean size). On those molecules ωB97M-V (7%) and CCSD(T) (5%) met our marks. The highest step of one atom's removal didn't predict the measured activation energies of eight whole etches of Si and SiO₂, and missed our mark. Three of those, all by halogens or their atoms, had a stage for which no path to a stable product was found, and the other five were off by 0.8 eV on average (about 80%). These checks, and any counts of repeated searches, are from calculations in our DFT code, another code. The quickest 26 of 28 steps that were searched afresh in both codes had the same sort of outcome, though in one a search found only a part of the path. Their r²SCAN+rVV10 barriers and other energies differed by a mean 0.018 eV (under 2%), and by at most 0.05 eV but for two reaction energies (0.13 and 0.28 eV), whose searches probably found different products. The other 2 weren't compared.", "In a random 44 steps with a whole barrier, a harder search from another seed moved that by a mean 0.04 eV (3%), and lowered no highest saddle by over 0.05 eV, but in two it found only a barrier 0.3 or 0.5 eV (5 or 48%) higher. Of eight with a partial or stray path, it lowered one by 1.05 eV (75% of those barriers' mean). Of 11 with no barrier, it gave a saddle in one. ", "Energies are electronic ones, extrapolated to no smearing, with no zero-point, thermal or entropy terms and no spin–orbit coupling. They hold for this slab and coverage, and the slab's size wasn't varied for this case.", "A surface that earlier steps prepared may not be in its lowest form. "], "doubts": ["This is one patch of 1.5 nm² of one glass, whose sites differ from each other and from other patches'. It has strained small rings, and hollows about 5 Å deep. Its two silanols are a vicinal pair, with no hydrogen bond. One top Si is strongly flattened, and may be unusually reactive.", "Some of these results are doubtful; see the notes after them."], "reacting_bonds": {"mechanism_searched": "The reacting Si atom gains OH, and the O atom from which it parts gains H. The proton goes by way of a neighbouring group of the surface, which takes it and gives up one of its own.", "site_and_mechanism": "by a relay", "bonds_to_form": ["Si72–O102", "O94–H103", "O70–H95"], "bonds_to_break": ["O102–H103", "O94–H95", "Si72–O70"]}, "outcome": "Two saddles were found on the path.", "values": [{"quantity": "barrier", "definition": "The energy of saddle 2 less that of the adsorbed complex. It's the path's largest rise from a minimum to a later saddle. The path itself starts 0.82 eV above the latter, and no barrier between those two was calculated.", "eV": {"r²SCAN+rVV10": 3.63, "HSE06-D3(BJ)": 3.68, "rev-vdW-DF2": 3.4, "RPBE": 3.31}, "agreement": "The slab's 3 methods with dispersion span 0.28 eV, or 8% of r²SCAN+rVV10's value.", "zero_point_term_to_add_eV": {"r²SCAN+rVV10": -0.16}}, {"quantity": "saddle's energy from the gas", "definition": "The energy of saddle 2 less that of the reactants apart. It's negative where the saddle lies below the gas's level.", "eV": {"r²SCAN+rVV10": 2.27, "HSE06-D3(BJ)": 2.43, "rev-vdW-DF2": 2.23, "RPBE": 2.64}, "agreement": "The slab's 3 methods with dispersion agree on the sign, and span 0.20 eV, or 9% of r²SCAN+rVV10's value. RPBE, without dispersion, has the same sign as r²SCAN+rVV10.", "zero_point_term_to_add_eV": {"r²SCAN+rVV10": 0.0}}, {"quantity": "reverse barrier", "definition": "The energy of saddle 2 less that of the path's end. It's the largest such rise on the way back from the path's end.", "eV": {"r²SCAN+rVV10": 2.49, "HSE06-D3(BJ)": 2.58, "rev-vdW-DF2": 2.4, "RPBE": 2.51}, "agreement": "The slab's 3 methods with dispersion span 0.18 eV, or 7% of r²SCAN+rVV10's value.", "zero_point_term_to_add_eV": {"r²SCAN+rVV10": -0.07}}, {"quantity": "adsorption energy", "definition": "The energy of the adsorbed complex less that of the reactants apart. It's negative where the gas binds, before it reacts. Only places near the reacting sites were searched.", "eV": {"r²SCAN+rVV10": -1.36, "HSE06-D3(BJ)": -1.25, "rev-vdW-DF2": -1.17, "RPBE": -0.67}, "agreement": "The slab's 3 methods with dispersion agree on the sign, and span 0.19 eV, or 14% of r²SCAN+rVV10's value. RPBE, without dispersion, has the same sign as r²SCAN+rVV10.", "zero_point_term_to_add_eV": {"r²SCAN+rVV10": 0.16}}, {"quantity": "reaction energy", "definition": "The energy of the products apart less that of the reactants apart. It's negative where the step releases energy. The surface after was relaxed from this path's end, and may not be in its lowest form.", "eV": {"r²SCAN+rVV10": 0.76, "HSE06-D3(BJ)": 0.8, "rev-vdW-DF2": 0.72, "RPBE": 0.18}, "agreement": "The slab's 3 methods with dispersion agree on the sign, and span 0.08 eV, or 11% of r²SCAN+rVV10's value. RPBE, without dispersion, has the same sign as r²SCAN+rVV10.", "zero_point_term_to_add_eV": {"r²SCAN+rVV10": 0.01}}, {"quantity": "reaction energy before anything leaves", "definition": "The energy of the path's end less that of the reactants apart.", "eV": {"r²SCAN+rVV10": -0.22, "HSE06-D3(BJ)": -0.15, "rev-vdW-DF2": -0.17, "RPBE": 0.13}, "agreement": "The slab's 3 methods with dispersion agree on the sign, and span 0.07 eV, or 32% of r²SCAN+rVV10's value. RPBE, without dispersion, has the opposite sign to r²SCAN+rVV10.", "zero_point_term_to_add_eV": {"r²SCAN+rVV10": 0.08}}, {"quantity": "desorption energy of what leaves", "definition": "The energy of the products apart less that of the path's end. It includes the surface's relaxation afterwards, and no barrier to it was searched for.", "eV": {"r²SCAN+rVV10": 0.98, "HSE06-D3(BJ)": 0.95, "rev-vdW-DF2": 0.89, "RPBE": 0.05}, "agreement": "The slab's 3 methods with dispersion agree on the sign, and span 0.09 eV, or 9% of r²SCAN+rVV10's value. RPBE, without dispersion, has the same sign as r²SCAN+rVV10.", "zero_point_term_to_add_eV": {"r²SCAN+rVV10": -0.07}}], "rate_constants": {"about": "log₁₀ of rates in s⁻¹ over one saddle at one site, by harmonic transition-state theory. Each takes its method's energies, and r²SCAN+rVV10's quantum vibrations of the atoms that the zero-point terms cover, with those under 50 cm⁻¹ raised to that. The spread is that of the methods with dispersion. It isn't the whole error, since tunnelling, other paths, anharmonic motion and the other atoms' entropy are left out. None is given where a barrier is too low for the theory, or from a molecule that the method binds by under 3kT. They haven't been checked against measurements, and aren't rates of growth or etching.", "tables": [{"of": "From the gas over saddle 2. It's for a free site and an ideal gas at 1 Torr, and holds while adsorbed molecules mostly desorb again. None is given where they would mostly fill the site.", "rates": [{"celsius": 250, "log10_per_second": {"r²SCAN+rVV10": null, "HSE06-D3(BJ)": -21.1, "rev-vdW-DF2": -19.2, "RPBE": -23.2}}, {"celsius": 600, "log10_per_second": {"r²SCAN+rVV10": -10.8, "HSE06-D3(BJ)": -11.7, "rev-vdW-DF2": -10.6, "RPBE": -13.0}, "spread_in_decades": 1.1}]}, {"of": "From the adsorbed complex over saddle 2. The molecule can desorb instead, so this doesn't rank gases by how readily they react. ", "rates": [{"celsius": 25, "log10_per_second": {"r²SCAN+rVV10": -45.4, "HSE06-D3(BJ)": -46.3, "rev-vdW-DF2": -41.5, "RPBE": -40.0}, "spread_in_decades": 4.8}, {"celsius": 250, "log10_per_second": {"r²SCAN+rVV10": -19.8, "HSE06-D3(BJ)": -20.4, "rev-vdW-DF2": -17.6, "RPBE": -16.8}, "spread_in_decades": 2.8}, {"celsius": 600, "log10_per_second": {"r²SCAN+rVV10": -6.2, "HSE06-D3(BJ)": -6.5, "rev-vdW-DF2": -4.9, "RPBE": -4.4}, "spread_in_decades": 1.6}]}, {"of": "Backwards from the path's end over saddle 2. The molecule can desorb instead, so this doesn't rank gases by how readily they react.", "rates": [{"celsius": 25, "log10_per_second": {"r²SCAN+rVV10": -28.9, "HSE06-D3(BJ)": -30.4, "rev-vdW-DF2": -27.3, "RPBE": null}, "spread_in_decades": 3.1}, {"celsius": 250, "log10_per_second": {"r²SCAN+rVV10": -11.4, "HSE06-D3(BJ)": -12.2, "rev-vdW-DF2": -10.4, "RPBE": null}, "spread_in_decades": 1.8}, {"celsius": 600, "log10_per_second": {"r²SCAN+rVV10": -2.1, "HSE06-D3(BJ)": -2.6, "rev-vdW-DF2": -1.6, "RPBE": null}, "spread_in_decades": 1.0}]}]}, "notes": ["Where two minima follow each other on the path, the saddle between them wasn't located. They can differ in conformation or in bonding.", "A separate search over sites and conformers found no product of this equation alone that lies more than 0.05 eV below this path's."], "states": {"about": "All of these are r²SCAN+rVV10's, unless a key names another method. An atom's number is its place in the cell, and a bonded neighbour is any atom within about 1.3 times the sum of the covalent radii, which at a saddle can be a mere contact. Energies count from the surface before the step, with any arriving gas far away. An imaginary wavenumber is from DFT's curvature along a direction that the optimiser's model gave, so its size is roughly a lower limit. Stiff vibrations are the harmonic ones above 1300 cm⁻¹, of the atoms around the reacting bonds alone. A slab's gap and edges are those of the whole thin slab at its k-points, surface states and underside included, so they aren't the material's own. Where a molecule has no bound empty level, its LUMO is a state of its box. The dipole is the whole cell's, and is positive where its positive end is on top. Bader's charges are from VASP's smooth valence density, in basins that critic2 found, and in tests lay up to 0.23 e from those of our DFT code (about 6% of Si's, and 10% of H's). ", "in_order": [{"state": "the surface before the step", "is": "a minimum", "lengths_Å": {"O70–H95": 2.9, "O94–H95": 0.96, "Si72–O70": 1.64}, "stiff_vibrations_per_cm": [3474, 3734, 3806, 3860], "bonded_neighbours_Å": {"O70": "Si79 1.62, Si72 1.64", "Si72": "O99 1.62, O96 1.63, O91 1.63, O70 1.64", "O94": "H95 0.96, Si79 1.62", "H95": "O94 0.96"}, "bader_charges_e": {"O70": -1.64, "Si72": 3.23, "O94": -1.46, "H95": 0.67}, "gap_eV": {"r²SCAN+rVV10": 5.92, "HSE06-D3(BJ)": 7.07}, "band_edges_from_the_vacuum_eV": {"r²SCAN+rVV10": {"highest_filled": -8.07, "lowest_empty": -2.15}, "HSE06-D3(BJ)": {"highest_filled": -9.01, "lowest_empty": -1.94}}, "dipole_e_Å": -0.55, "angles_deg": {"Si72–O70–Si79": 131}}, {"state": "the arriving gas", "is": "a molecule of H₂O", "lengths_Å": {"O102–H103": 0.96}, "stiff_vibrations_per_cm": [1629, 3778, 3882], "bonded_neighbours_Å": {"O102": "H103 0.96, H104 0.96", "H103": "O102 0.96"}, "bader_charges_e": {"O102": -1.25, "H103": 0.62}, "homo_lumo_gap_eV": {"r²SCAN+rVV10": 7.19, "HSE06-D3(BJ)": 7.95}}, {"state": "the adsorbed complex", "is": "a minimum off the path, the lowest that was found with the gas whole, which may lie at another site", "energy_eV": -1.36, "lengths_Å": {"O102–H103": 1.01, "O102–Si71": 1.83, "H103–O99": 1.69}, "stiff_vibrations_per_cm": [1610, 2980, 3354, 3628, 3703, 3783, 3852], "bonded_neighbours_Å": {"Si71": "O65 1.68, O66 1.73, O78 1.73, O90 1.77, O102 1.83", "O99": "H101 0.99, Si72 1.64", "O102": "H104 0.97, H103 1.01, Si71 1.83", "H103": "O102 1.01"}, "bader_charges_e": {"Si71": 3.24, "O99": -1.5, "O102": -1.4, "H103": 0.73, "sum over the atoms from the gas": 0.01}, "gap_eV": {"r²SCAN+rVV10": 5.81, "HSE06-D3(BJ)": 6.83}, "dipole_e_Å": 0.15, "other_bonds_since_the_reactants": "Si71–O102 formed"}, {"state": "the path's start", "is": "a minimum", "energy_eV": -0.53, "lengths_Å": {"Si72–O102": 3.64, "O94–H103": 2.32, "O70–H95": 3.21, "O102–H103": 0.96, "O94–H95": 0.96, "Si72–O70": 1.62}}, {"state": "saddle 1", "is": "a saddle", "energy_eV": 1.18, "lengths_Å": {"Si72–O102": 1.73, "O94–H103": 1.5, "O70–H95": 3.16, "O102–H103": 1.04, "O94–H95": 0.96, "Si72–O70": 2.56}, "angles_deg": {"H103–O102–Si72": 110, "O70–Si72–O102": 75, "O102–H103–O94": 168, "H95–O94–H103": 111, "O94–H95–O70": 50, "Si72–O70–H95": 77}, "stiff_vibrations_per_cm": [1691, 2406, 2680, 3592, 3728, 3817, 3861], "bonded_neighbours_Å": {"O70": "Si79 1.56", "Si72": "O99 1.61, O91 1.62, O96 1.64, O102 1.73", "O94": "H95 0.96, Si79 1.70", "H95": "O94 0.96", "O102": "H104 1.03, H103 1.04, Si72 1.73", "H103": "O102 1.04"}, "bader_charges_e": {"O70": -1.56, "Si72": 3.21, "O94": -1.45, "H95": 0.68, "O102": -1.47, "H103": 0.7}, "gap_eV": {"r²SCAN+rVV10": 4.91, "HSE06-D3(BJ)": 5.97}, "dipole_e_Å": -0.42}, {"state": "intermediate 1", "is": "a minimum", "energy_eV": 1.0, "lengths_Å": {"Si72–O102": 1.77, "O94–H103": 1.5, "O70–H95": 3.5, "O102–H103": 1.04, "O94–H95": 0.96, "Si72–O70": 3.35}}, {"state": "intermediate 2", "is": "a minimum", "energy_eV": 1.07, "lengths_Å": {"Si72–O102": 1.72, "O94–H103": 1.43, "O70–H95": 3.33, "O102–H103": 1.05, "O94–H95": 0.96, "Si72–O70": 3.24}}, {"state": "saddle 2", "is": "a saddle", "energy_eV": 2.27, "lengths_Å": {"Si72–O102": 1.64, "O94–H103": 0.99, "O70–H95": 1.45, "O102–H103": 1.78, "O94–H95": 1.18, "Si72–O70": 3.22}, "angles_deg": {"H103–O102–Si72": 117, "O70–Si72–O102": 67, "O102–H103–O94": 138, "H95–O94–H103": 93, "O94–H95–O70": 127, "Si72–O70–H95": 57}, "imaginary_wavenumber_per_cm": 1250, "stiff_vibrations_per_cm": [1466, 2045, 3311, 3401, 3470, 3827, 3862], "bonded_neighbours_Å": {"O70": "Si79 1.58", "Si72": "O99 1.62, O91 1.62, O102 1.64, O96 1.65", "O94": "H103 0.99, H95 1.18, Si79 1.74", "H95": "O94 1.18, Si79 1.74", "O102": "H104 0.98, Si72 1.64", "H103": "O94 0.99"}, "bader_charges_e": {"O70": -1.47, "Si72": 3.21, "O94": -1.4, "H95": 0.59, "O102": -1.5, "H103": 0.7}, "gap_eV": {"r²SCAN+rVV10": 5.23, "HSE06-D3(BJ)": 6.33}, "dipole_e_Å": -0.66, "other_bonds_since_the_reactants": "Si79–H95 formed"}, {"state": "the path's end", "is": "a minimum", "energy_eV": -0.22, "lengths_Å": {"Si72–O102": 1.63, "O94–H103": 0.96, "O70–H95": 0.97, "O102–H103": 2.41, "O94–H95": 2.75, "Si72–O70": 4.22}, "stiff_vibrations_per_cm": [3406, 3587, 3757, 3798, 3824, 3862], "bonded_neighbours_Å": {"O70": "H95 0.97, Si79 1.62", "Si72": "O91 1.62, O99 1.62, O102 1.63, O96 1.65", "O94": "H103 0.96, Si79 1.61", "H95": "O70 0.97", "O102": "H104 0.98, Si72 1.63", "H103": "O94 0.96"}, "bader_charges_e": {"O70": -1.49, "Si72": 3.22, "O94": -1.47, "H95": 0.68, "O102": -1.5, "H103": 0.68}, "gap_eV": {"r²SCAN+rVV10": 5.85, "HSE06-D3(BJ)": 6.99}, "dipole_e_Å": -0.43}, {"state": "the surface after the step", "is": "a minimum", "lengths_Å": {"O94–H103": 0.96, "O70–H95": 0.97, "O94–H95": 3.07}, "stiff_vibrations_per_cm": [3615, 3863], "bonded_neighbours_Å": {"O70": "H95 0.97, Si79 1.61", "O94": "H103 0.96, Si79 1.62", "H95": "O70 0.97", "H103": "O94 0.96"}, "bader_charges_e": {"O70": -1.5, "O94": -1.45, "H95": 0.69, "H103": 0.66}, "gap_eV": {"r²SCAN+rVV10": 5.99, "HSE06-D3(BJ)": 7.12}, "band_edges_from_the_vacuum_eV": {"r²SCAN+rVV10": {"highest_filled": -7.99, "lowest_empty": -2.0}, "HSE06-D3(BJ)": {"highest_filled": -8.92, "lowest_empty": -1.8}}, "dipole_e_Å": -0.45}, {"state": "the leaving gas", "is": "a molecule of SiH₄O₄", "lengths_Å": {"Si72–O102": 1.63}, "stiff_vibrations_per_cm": [3856, 3857, 3862, 3863], "bonded_neighbours_Å": {"Si72": "O99 1.63, O102 1.63, O96 1.63, O91 1.63", "O102": "H104 0.96, Si72 1.63"}, "bader_charges_e": {"Si72": 3.23, "O102": -1.48}, "homo_lumo_gap_eV": {"r²SCAN+rVV10": 7.22, "HSE06-D3(BJ)": 7.94}}]}, "structures": {"about": "Positions in Å of the reacting groups and the atoms that hold them, with the vacuum along +z. The minima and saddles are r²SCAN+rVV10's. The slab is periodic in its plane, so two bonded atoms may be printed a cell apart.", "the path's start": "O70 9.94 7.35 15.05; Si72 8.55 7.45 15.88; Si79 11.42 6.73 15.08; O91 8.98 7.56 17.45; H92 8.29 7.71 18.09; O94 11.55 5.44 16.06; H95 11.83 5.61 16.96; O96 7.69 6.06 15.69; H98 7.45 5.97 14.74; O99 7.65 8.66 15.32; H101 8.01 9.49 14.98; O102 9.55 4.24 14.48; H103 10.38 3.87 14.81; H104 9.20 4.75 15.23", "saddle 1": "O70 9.79 7.74 14.83; Si72 7.86 6.80 16.22; Si79 11.15 6.99 14.83; O91 8.88 7.17 17.42; H92 9.54 7.80 17.09; O94 11.00 5.55 15.71; H95 11.22 5.59 16.65; O96 6.61 5.95 16.85; H98 5.86 6.42 17.22; O99 7.24 7.97 15.30; H101 7.98 8.44 14.88; O102 8.50 5.44 15.35; H103 9.52 5.36 15.53; H104 8.37 5.58 14.34", "saddle 2": "O70 9.83 7.87 14.96; Si72 7.29 6.35 16.23; Si79 11.21 7.11 14.89; O91 7.93 6.39 17.72; H92 7.47 6.89 18.40; O94 10.71 6.07 16.19; H95 9.94 6.96 16.08; O96 5.79 5.67 16.28; H98 5.13 6.05 15.69; O99 7.15 7.77 15.48; H101 8.02 8.11 15.19; O102 8.33 5.33 15.46; H103 10.04 5.38 15.95; H104 8.27 5.47 14.48", "the path's end": "O70 9.93 7.98 14.53; Si72 6.25 6.85 16.26; Si79 11.15 6.97 14.86; O91 6.63 7.12 17.81; H92 5.91 7.24 18.44; O94 10.73 5.75 15.84; H95 9.09 7.79 14.98; O96 5.42 5.45 16.04; H98 4.58 5.52 15.58; O99 5.26 7.96 15.61; H101 5.44 8.91 15.66; O102 7.71 6.71 15.56; H103 9.84 5.76 16.20; H104 7.73 6.28 14.68"}, "notes_on_the_results": {"doubts": ["The path's start lies 0.82 eV above the adsorbed complex. No path up to it was converged, so a higher saddle may lie there.", "Another proposed path, which might be lower, came to nothing in DFT. It reacted in another way first.", "In the adsorbed complex a molecule is bonded to Si71, away from the reacting bond. The gas binds there by 1.36 eV in r²SCAN+rVV10, so much of a barrier that counts from there may be its release."]}, "run_times": ["search for the lowest product with the learned potential PET-MAD and D3(BJ), 4 runs (98 to 104 atoms): 332 to 844 s each on 16 vCPUs (AMD EPYC).", "relaxations with the learned potential PET-MAD and D3(BJ) (101 atoms): 857 s on 8 vCPUs (AMD EPYC).", "search for the step's paths with the learned potential PET-MAD and D3(BJ) (104 atoms): 7,294 s on 16 vCPUs (AMD EPYC).", "starts for a second search with the learned potential PET-MAD and D3(BJ) (104 atoms): 443 s on 8 vCPUs (AMD EPYC).", "searches for saddles and their ends with a learned potential, and not DFT (104 atoms): 207 s on one shared H100.", "single points on a second search's paths with the learned potential PET-MAD and D3(BJ) (104 atoms): 351 s on 4 vCPUs (AMD EPYC).", "first guesses at the step's saddles with the learned potential PET-MAD and D3(BJ) (104 atoms): 297 s on 16 vCPUs (Intel Xeon).", "relaxations with a learned potential, and not DFT (95 atoms): 26 s on one shared H100.", "checks of the proposed structures with the learned potential PET-MAD and D3(BJ) (104 atoms): 90 s on 8 vCPUs (AMD EPYC).", "single points of a molecule or a capped cluster in HSE06-D3(BJ), ωB97M-V, r²SCAN+rVV10, in a triple-zeta basis, in PySCF, 2 runs (3 to 9 atoms): 12 to 42 s each on 8 vCPUs (AMD EPYC, Intel Xeon)."]}